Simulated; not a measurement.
{"formula": "Ba2CaB6O12", "space_group": "R-3c", "property": "Seebeck coefficient against doping and temperature", "of": {"carriers": "holes"}, "method": {"name": "Boltzmann equation at a constant relaxation time, on r²SCAN's bands with spin–orbit coupling", "program": "The DFT code and BoltzTraP2 26.3.1", "known_error": "In our only tests with gaps over 1 eV in r²SCAN, on three oxides and TiCoSb, whose gaps reach 2.2 eV, it fell short of all 14 measured coefficients, typically by a third. Our checks add no k-points between the lines that a note describes, so a value can occasionally be off by several times what they show, above all where many bands cross near an edge, as in a supercell."}, "notes": ["Each mass is that of one parabolic band with as many holes and the same conductivity or Seebeck coefficient.", "While one sign of carrier conducts, the coefficient depends on how the relaxation time changes with energy, and not on its length. The second set of values has scattering in proportion to the density of states, which in doped crystals missed measurements by more, nearly always falling short, and sometimes had the wrong sign.", "The highest power factor is sought among the dopings of 10¹⁷ to 10²¹ per cm³ that give the coefficient the carriers' own sign, and leave the Fermi level within 0.5 eV of the gap.", "Doping only moves the Fermi level in the static crystal's bands, which is crude at 10²¹ per cm³. Phonon drag and polarons are left out, and whether the crystal can be so doped or so heated isn't calculated.", "The remaining notes are on the crystal's structure and ground state.", "The gap in r²SCAN is typically 20 to 30% too narrow, by our tests."], "caution": "Some of these results are doubtful; see the notes after them.", "structure": {"cell": {"a": 7.153, "c": 35.59}, "sites": [["Ba", "12c", 0, 0, 0.1462], ["Ca", "6a", 0, 0, 0.25], ["B", "36f", 0.0457, 0.2184, 0.4582], ["O", "36f", 0.0024, 0.2507, 0.7937], ["O", "36f", 0.0437, 0.2107, 0.5428]], "relaxed_in": "r²SCAN", "starting_structure": "a calculated one from the Materials Cloud three-dimensional crystals database, as copied in the data set Massive Atomic Diversity"}, "values": {"net_doping_per_cm3": [1e+18, 1e+19, 1e+20, 1e+21], "seebeck_coefficient_microvolt_per_K": {"300 K": [725, 527, 328, 128], "600 K": [765, 566, 368, 165], "900 K": [787, 589, 390, 188]}, "seebeck_coefficient_with_scattering_by_density_of_states_microvolt_per_K": {"300 K": [718, 519, 320, 121], "600 K": [760, 561, 362, 160], "900 K": [783, 584, 385, 184]}, "seebeck_coefficient_by_axis_microvolt_per_K": {"a": {"300 K": [725, 526, 328, 127], "600 K": [764, 566, 367, 164], "900 K": [786, 587, 388, 186]}, "c": {"300 K": [null, null, null, null], "600 K": [null, null, null, 242], "900 K": [867, 669, 471, 272]}}, "conductivity_over_relaxation_time_1e18_per_ohm_m_s": {"300 K": [0.0089, 0.089, 0.89, 8.3], "600 K": [0.0069, 0.069, 0.68, 6.2], "900 K": [0.0053, 0.053, 0.52, 4.7]}, "conductivity_over_relaxation_time_by_axis_1e18_per_ohm_m_s": {"a": {"300 K": [0.013, 0.13, 1.3, 12], "600 K": [0.01, 0.1, 1.0, 9.2], "900 K": [0.0077, 0.077, 0.77, 7.0]}, "c": {"300 K": [null, null, null, null], "600 K": [null, null, null, 0.31], "900 K": [0.00033, 0.0033, 0.033, 0.33]}}, "fermi_level_below_the_valence_band_top_eV": {"300 K": [-0.17, -0.11, -0.05, 0.03], "600 K": [-0.38, -0.26, -0.14, 0.0], "900 K": [-0.6, -0.42, -0.24, -0.05]}, "conductivity_mass_in_electron_masses": {"300 K": [3.1, 3.2, 3.2, 3.4], "600 K": [4.1, 4.1, 4.1, 4.5], "900 K": [5.4, 5.4, 5.4, 5.9]}, "seebeck_mass_in_electron_masses": {"300 K": [6.0, 6.0, 5.9, 4.9], "600 K": [4.1, 4.1, 4.0, 3.5], "900 K": [3.2, 3.2, 3.2, 2.9]}, "highest_power_factor_over_relaxation_time_1e10_W_per_m_K2_s": {"300 K": 15, "600 K": 18, "900 K": 17}, "doping_at_that_power_factor_per_cm3": {"300 K": 5e+20, "600 K": 7e+20, "900 K": 9e+20}, "seebeck_coefficient_at_that_power_factor_microvolt_per_K": {"300 K": 185, "600 K": 193, "900 K": 199}, "gap_of_these_bands_eV": 5.64}, "ground_state": {"method": "r²SCAN", "program": "dft", "energy_above_hull_meV_per_atom": 0, "magnetic_order": "none"}, "notes_on_the_results": {"notes": ["The bands have a gap of 5.64 eV, against a gap of 5.64 eV without spin–orbit coupling.", "Within 0.3 eV of their top, the valence bands have maxima at a point near k = (0.33, 0.33, 0.25) (2 valleys, shared by 2 bands), at Γ (one valley, 0.17 eV lower) and at the zone-boundary point k = (0.5, 0, 0.5) (3 valleys, 0.23 eV lower). Here k is in the reciprocal axes of the conventional cell. Valleys with a barrier of under 15 meV between them count as one. Where two bands cross, the interpolation can make the crossing look like a valley.", "The sums count the calculated bands' states within 1.2 eV of the band edges, with BoltzTraP2's limit on the Fermi function's argument (fd._FD_XMAX) set to 60. For the second set, our script finds the mean squared velocity at each energy in bins of 0.005 meV, on up to eight randomly shifted k-meshes.", "BoltzTraP2 interpolated the bands from 220 k-points that symmetry leaves distinct, and misses further points near the edges by about 1 meV. The crystal's lattice planes lie up to 11.9 Å apart, so each k-point near a band edge was put on a line of 12 across the zone, at right angles to those planes. As a check, the sums were repeated with lines of half as many, and with a Fourier series that is smoother from one line to the next, each time with other random shifts. That changes the given tables of Seebeck coefficients and conductivities by 5% or less, with a coefficient's size taken as at least 86 μV/K and at most 500. Any that it changes by over 5%, or doesn't give, is null, as is an axis's coefficient wherever its conductivity is. So is any mass or power factor that rests on one, or itself changes by over 10%, or whose best doping isn't settled.", "The values without an axis are for grains of all orientations side by side. It can conduct under 5% as well along c as it does at best, so the coefficient there is of little use."]}, "run_times": {"this_property": ["r²SCAN+SOC single point with band energies, 3 runs (42 atoms, 25 k-points): from 34 s (bands at 22 k-points) to 1.9 min (bands at 98 k-points) on 16 vCPUs (Intel Xeon), summing to 3.1 min.", "r²SCAN+SOC single point with band energies (42 atoms, 25 k-points, bands at 130 k-points): 1.9 min on 16 vCPUs (Intel Xeon).", "BoltzTraP2, band interpolation and Boltzmann transport, 3 runs (42 atoms, 25 bands): from 28 s (220 irreducible k-points) to 31 s (144 irreducible k-points) on 4 vCPUs (AMD EPYC), summing to 87 s.", "BoltzTraP2, band interpolation and search for valleys (42 atoms, 25 bands, 96 irreducible k-points): 2 s on 4 vCPUs (AMD EPYC).", "Together these used 86 vCPU-minutes."]}}